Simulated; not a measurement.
{"series": "Core levels after adsorption of pyridine on fluorinated crystalline oxides", "what_changes": "the oxide", "about": "These values are gathered from the members' own records, and the series may have further members that aren't given here. A pair of members is compared in the methods that have both. The methods disagree on it if two put it in opposite orders, each by more than any stated margin, and it's otherwise too close to tell if one is within that margin. Signs are counted likewise. A percentage is null where the mean size is within the margin. Agreement between methods doesn't show that they're right.", "quantities": [{"quantity": "N 1s binding energy from the clean face's vacuum level, in eV", "methods_and_checks": ["Plane-wave PAW DFT in VASP 6.6.1, as the difference of total energies with and without a core hole, corrected on a surface for the hole's periodic images. Each functional takes the same structure, which r²SCAN+rVV10 in our DFT code relaxed, mostly from a learned potential's proposal. Each element's binding energies are tied to one measured line, so the functionals' agreement on their size shows little, and it's their changes between members that test them. The runs have a frozen core, and on our test molecules r²SCAN's 2p shifts of Al, Si, P and S were on average 6 to 7% larger than all-electron PySCF's, by up to 0.6 eV, and some metals' were off by as large a share or more. A small shift whose initial- and final-state parts nearly cancel can be off by a larger one. A member with unlike atoms of an element gives the sort that its note names. Unless the quantity names an element, that atom can be of another element from one member to the next, as the one that binds comes first. Outside metals each face has its own zero, its vacuum level, so a change of binding energy between faces includes that of their potentials, and spectra wouldn't show it as it stands. Members can differ in their site and coverage, and their own records have the known errors."], "members": [{"member": "α-cristobalite SiO₂(101) with 4.9 F per nm²", "note": "1s of N in pyridine, bonded to 2 C, and to Si of the surface; its sort is unchecked against measurements", "r²SCAN": 406.33, "HSE06": 406.39, "PBEsol": 406.39}, {"member": "fluorinated anatase TiO₂(101), with 5.2 terminal F and 5.2 bridging F per nm²", "note": "1s of N in pyridine, bonded to 2 C, and to Ti of the surface; its sort is unchecked against measurements", "r²SCAN": 406.04, "HSE06": 406.22, "PBEsol": 406.04}, {"member": "fluorinated wurtzite ZnO(10-10), with 11.9 F per nm²", "note": "1s of N in pyridine, bonded to 2 C, and to Zn of the surface; its sort is unchecked against measurements", "r²SCAN": 406.52, "HSE06": 406.67, "PBEsol": 406.5}, {"member": "fluorinated monoclinic HfO₂(-111), with 18.3 F per nm²", "note": "1s of N in pyridine, bonded to 2 C, and to Hf of the surface; its sort is unchecked against measurements", "r²SCAN": 406.04, "HSE06": 406.13, "PBEsol": 406.08}], "agreement": {"margin": 0.1, "all methods": {"on_each_member's_sign": {"agree": 4, "disagree": 0}, "on_each_pair's_order": {"agree": 5, "disagree": 0, "too_close_to_tell": 1}}, "HSE06 against r²SCAN": {"on_each_member's_sign": {"agree": 4, "disagree": 0}, "on_each_pair's_order": {"agree": 5, "disagree": 0, "too_close_to_tell": 1}, "mean_difference": 0.12, "mean_absolute_difference_as_percent_of_the_mean_size": 0.0, "mean_absolute_difference_in_changes_between_members_as_percent_of_their_mean_size": 24.3}, "PBEsol against r²SCAN": {"on_each_member's_sign": {"agree": 4, "disagree": 0}, "on_each_pair's_order": {"agree": 5, "disagree": 0, "too_close_to_tell": 1}, "mean_difference": 0.02, "mean_absolute_difference_as_percent_of_the_mean_size": 0.0, "mean_absolute_difference_in_changes_between_members_as_percent_of_their_mean_size": 16.2}}}, {"quantity": "shift from free pyridine's N bonded to 2 C, in eV", "methods_and_checks": ["Plane-wave PAW DFT in VASP 6.6.1, as the difference of total energies with and without a core hole, corrected on a surface for the hole's periodic images. Each functional takes the same structure, which r²SCAN+rVV10 in our DFT code relaxed, mostly from a learned potential's proposal. Each element's binding energies are tied to one measured line, so the functionals' agreement on their size shows little, and it's their changes between members that test them. The runs have a frozen core, and on our test molecules r²SCAN's 2p shifts of Al, Si, P and S were on average 6 to 7% larger than all-electron PySCF's, by up to 0.6 eV, and some metals' were off by as large a share or more. A small shift whose initial- and final-state parts nearly cancel can be off by a larger one. A member with unlike atoms of an element gives the sort that its note names. Unless the quantity names an element, that atom can be of another element from one member to the next, as the one that binds comes first. Outside metals each face has its own zero, its vacuum level, so a change of binding energy between faces includes that of their potentials, and spectra wouldn't show it as it stands. Members can differ in their site and coverage, and their own records have the known errors."], "members": [{"member": "α-cristobalite SiO₂(101) with 4.9 F per nm²", "note": "1s of N in pyridine, bonded to 2 C, and to Si of the surface; counted from free pyridine's N bonded to 2 C; its sort is unchecked against measurements", "r²SCAN": 1.75, "HSE06": 1.78, "PBEsol": 1.71}, {"member": "fluorinated anatase TiO₂(101), with 5.2 terminal F and 5.2 bridging F per nm²", "note": "1s of N in pyridine, bonded to 2 C, and to Ti of the surface; counted from free pyridine's N bonded to 2 C; its sort is unchecked against measurements", "r²SCAN": 1.46, "HSE06": 1.61, "PBEsol": 1.35}, {"member": "fluorinated wurtzite ZnO(10-10), with 11.9 F per nm²", "note": "1s of N in pyridine, bonded to 2 C, and to Zn of the surface; counted from free pyridine's N bonded to 2 C; its sort is unchecked against measurements", "r²SCAN": 1.94, "HSE06": 2.05, "PBEsol": 1.82}, {"member": "fluorinated monoclinic HfO₂(-111), with 18.3 F per nm²", "note": "1s of N in pyridine, bonded to 2 C, and to Hf of the surface; counted from free pyridine's N bonded to 2 C; its sort is unchecked against measurements", "r²SCAN": 1.46, "HSE06": 1.52, "PBEsol": 1.4}], "agreement": {"margin": 0.1, "all methods": {"on_each_member's_sign": {"agree": 4, "disagree": 0}, "on_each_pair's_order": {"agree": 5, "disagree": 0, "too_close_to_tell": 1}}, "HSE06 against r²SCAN": {"on_each_member's_sign": {"agree": 4, "disagree": 0}, "on_each_pair's_order": {"agree": 5, "disagree": 0, "too_close_to_tell": 1}, "mean_difference": 0.0875, "mean_absolute_difference_as_percent_of_the_mean_size": 5.3, "mean_absolute_difference_in_changes_between_members_as_percent_of_their_mean_size": 23.7}, "PBEsol against r²SCAN": {"on_each_member's_sign": {"agree": 4, "disagree": 0}, "on_each_pair's_order": {"agree": 5, "disagree": 0, "too_close_to_tell": 1}, "mean_difference": -0.0825, "mean_absolute_difference_as_percent_of_the_mean_size": 5.0, "mean_absolute_difference_in_changes_between_members_as_percent_of_their_mean_size": 16.8}}}, {"quantity": "C 1s binding energy from the clean face's vacuum level, in eV", "methods_and_checks": ["Plane-wave PAW DFT in VASP 6.6.1, as the difference of total energies with and without a core hole, corrected on a surface for the hole's periodic images. Each functional takes the same structure, which r²SCAN+rVV10 in our DFT code relaxed, mostly from a learned potential's proposal. Each element's binding energies are tied to one measured line, so the functionals' agreement on their size shows little, and it's their changes between members that test them. The runs have a frozen core, and on our test molecules r²SCAN's 2p shifts of Al, Si, P and S were on average 6 to 7% larger than all-electron PySCF's, by up to 0.6 eV, and some metals' were off by as large a share or more. A small shift whose initial- and final-state parts nearly cancel can be off by a larger one. A member with unlike atoms of an element gives the sort that its note names. Unless the quantity names an element, that atom can be of another element from one member to the next, as the one that binds comes first. Outside metals each face has its own zero, its vacuum level, so a change of binding energy between faces includes that of their potentials, and spectra wouldn't show it as it stands. Members can differ in their site and coverage, and their own records have the known errors."], "members": [{"member": "α-cristobalite SiO₂(101) with 4.9 F per nm²", "note": "1s of C in pyridine, bonded to H, N and C; its sort is unchecked against measurements", "r²SCAN": 292.41, "HSE06": 292.49, "PBEsol": 292.4}, {"member": "fluorinated anatase TiO₂(101), with 5.2 terminal F and 5.2 bridging F per nm²", "note": "1s of C in pyridine, bonded to H, N and C; its sort is unchecked against measurements", "r²SCAN": 292.14, "HSE06": 292.29, "PBEsol": 292.06}, {"member": "fluorinated wurtzite ZnO(10-10), with 11.9 F per nm²", "note": "1s of C in pyridine, bonded to H, N and C; its sort is unchecked against measurements", "r²SCAN": 292.48, "HSE06": 292.67, "PBEsol": 292.37}, {"member": "fluorinated monoclinic HfO₂(-111), with 18.3 F per nm²", "note": "1s of C in pyridine, bonded to H, N and C; its sort is unchecked against measurements", "r²SCAN": 292.16, "HSE06": 292.26, "PBEsol": 292.14}], "agreement": {"margin": 0.1, "all methods": {"on_each_member's_sign": {"agree": 4, "disagree": 0}, "on_each_pair's_order": {"agree": 4, "disagree": 0, "too_close_to_tell": 2}}, "HSE06 against r²SCAN": {"on_each_member's_sign": {"agree": 4, "disagree": 0}, "on_each_pair's_order": {"agree": 4, "disagree": 0, "too_close_to_tell": 2}, "mean_difference": 0.13, "mean_absolute_difference_as_percent_of_the_mean_size": 0.0, "mean_absolute_difference_in_changes_between_members_as_percent_of_their_mean_size": 29.9}, "PBEsol against r²SCAN": {"on_each_member's_sign": {"agree": 4, "disagree": 0}, "on_each_pair's_order": {"agree": 4, "disagree": 0, "too_close_to_tell": 2}, "mean_difference": -0.055, "mean_absolute_difference_as_percent_of_the_mean_size": 0.0, "mean_absolute_difference_in_changes_between_members_as_percent_of_their_mean_size": 28.3}}}, {"quantity": "shift from free pyridine's C bonded to H, N and C, in eV", "methods_and_checks": ["Plane-wave PAW DFT in VASP 6.6.1, as the difference of total energies with and without a core hole, corrected on a surface for the hole's periodic images. Each functional takes the same structure, which r²SCAN+rVV10 in our DFT code relaxed, mostly from a learned potential's proposal. Each element's binding energies are tied to one measured line, so the functionals' agreement on their size shows little, and it's their changes between members that test them. The runs have a frozen core, and on our test molecules r²SCAN's 2p shifts of Al, Si, P and S were on average 6 to 7% larger than all-electron PySCF's, by up to 0.6 eV, and some metals' were off by as large a share or more. A small shift whose initial- and final-state parts nearly cancel can be off by a larger one. A member with unlike atoms of an element gives the sort that its note names. Unless the quantity names an element, that atom can be of another element from one member to the next, as the one that binds comes first. Outside metals each face has its own zero, its vacuum level, so a change of binding energy between faces includes that of their potentials, and spectra wouldn't show it as it stands. Members can differ in their site and coverage, and their own records have the known errors."], "members": [{"member": "α-cristobalite SiO₂(101) with 4.9 F per nm²", "note": "1s of C in pyridine, bonded to H, N and C; counted from free pyridine's C bonded to H, N and C; its sort is unchecked against measurements", "r²SCAN": 1.07, "HSE06": 1.09, "PBEsol": 1.01}, {"member": "fluorinated anatase TiO₂(101), with 5.2 terminal F and 5.2 bridging F per nm²", "note": "1s of C in pyridine, bonded to H, N and C; counted from free pyridine's C bonded to H, N and C; its sort is unchecked against measurements", "r²SCAN": 0.8, "HSE06": 0.9, "PBEsol": 0.67}, {"member": "fluorinated wurtzite ZnO(10-10), with 11.9 F per nm²", "note": "1s of C in pyridine, bonded to H, N and C; counted from free pyridine's C bonded to H, N and C; its sort is unchecked against measurements", "r²SCAN": 1.14, "HSE06": 1.27, "PBEsol": 0.97}, {"member": "fluorinated monoclinic HfO₂(-111), with 18.3 F per nm²", "note": "1s of C in pyridine, bonded to H, N and C; counted from free pyridine's C bonded to H, N and C; its sort is unchecked against measurements", "r²SCAN": 0.83, "HSE06": 0.86, "PBEsol": 0.74}], "agreement": {"margin": 0.1, "all methods": {"on_each_member's_sign": {"agree": 4, "disagree": 0}, "on_each_pair's_order": {"agree": 4, "disagree": 0, "too_close_to_tell": 2}}, "HSE06 against r²SCAN": {"on_each_member's_sign": {"agree": 4, "disagree": 0}, "on_each_pair's_order": {"agree": 4, "disagree": 0, "too_close_to_tell": 2}, "mean_difference": 0.07, "mean_absolute_difference_as_percent_of_the_mean_size": 7.3, "mean_absolute_difference_in_changes_between_members_as_percent_of_their_mean_size": 31.7}, "PBEsol against r²SCAN": {"on_each_member's_sign": {"agree": 4, "disagree": 0}, "on_each_pair's_order": {"agree": 4, "disagree": 0, "too_close_to_tell": 2}, "mean_difference": -0.112, "mean_absolute_difference_as_percent_of_the_mean_size": 11.7, "mean_absolute_difference_in_changes_between_members_as_percent_of_their_mean_size": 29.4}}}, {"quantity": "shift from free pyridine's C bonded to H and 2 C, in eV", "methods_and_checks": ["Plane-wave PAW DFT in VASP 6.6.1, as the difference of total energies with and without a core hole, corrected on a surface for the hole's periodic images. Each functional takes the same structure, which r²SCAN+rVV10 in our DFT code relaxed, mostly from a learned potential's proposal. Each element's binding energies are tied to one measured line, so the functionals' agreement on their size shows little, and it's their changes between members that test them. The runs have a frozen core, and on our test molecules r²SCAN's 2p shifts of Al, Si, P and S were on average 6 to 7% larger than all-electron PySCF's, by up to 0.6 eV, and some metals' were off by as large a share or more. A small shift whose initial- and final-state parts nearly cancel can be off by a larger one. A member with unlike atoms of an element gives the sort that its note names. Unless the quantity names an element, that atom can be of another element from one member to the next, as the one that binds comes first. Outside metals each face has its own zero, its vacuum level, so a change of binding energy between faces includes that of their potentials, and spectra wouldn't show it as it stands. Members can differ in their site and coverage, and their own records have the known errors."], "members": [{"member": "α-cristobalite SiO₂(101) with 4.9 F per nm²", "note": "1s of C in pyridine, bonded to H and 2 C; counted from free pyridine's C bonded to H and 2 C (the one at 290.70 eV in r²SCAN, 1.39 and 1.39 Å from its heavy neighbours); its sort is unchecked against measurements. Of its like atoms that share a line, only the one with the hole gives the shift. They differ in the gas, so a step to another member can include a change of atom.", "r²SCAN": 0.99, "HSE06": 1.0, "PBEsol": 0.93}, {"member": "fluorinated anatase TiO₂(101), with 5.2 terminal F and 5.2 bridging F per nm²", "note": "1s of C in pyridine, bonded to H and 2 C; counted from free pyridine's C bonded to H and 2 C (the one at 290.70 eV in r²SCAN, 1.39 and 1.39 Å from its heavy neighbours); its sort is unchecked against measurements. Of its like atoms that share a line, only the one with the hole gives the shift. They differ in the gas, so a step to another member can include a change of atom.", "r²SCAN": 0.81, "HSE06": 0.89, "PBEsol": 0.69}, {"member": "fluorinated wurtzite ZnO(10-10), with 11.9 F per nm²", "note": "1s of C in pyridine, bonded to H and 2 C; counted from free pyridine's C bonded to H and 2 C (the one at 290.70 eV in r²SCAN, 1.39 and 1.39 Å from its heavy neighbours); its sort is unchecked against measurements. Of its like atoms that share a line, only the one with the hole gives the shift. They differ in the gas, so a step to another member can include a change of atom.", "r²SCAN": 1.05, "HSE06": 1.16, "PBEsol": 0.9}, {"member": "fluorinated monoclinic HfO₂(-111), with 18.3 F per nm²", "note": "1s of C in pyridine, bonded to H and 2 C; counted from free pyridine's C bonded to H and 2 C (the one at 290.70 eV in r²SCAN, 1.39 and 1.39 Å from its heavy neighbours); its sort is unchecked against measurements. Of its like atoms that share a line, only the one with the hole gives the shift. They differ in the gas, so a step to another member can include a change of atom.", "r²SCAN": 0.7, "HSE06": 0.71, "PBEsol": 0.62}], "agreement": {"margin": 0.1, "all methods": {"on_each_member's_sign": {"agree": 4, "disagree": 0}, "on_each_pair's_order": {"agree": 4, "disagree": 0, "too_close_to_tell": 2}}, "HSE06 against r²SCAN": {"on_each_member's_sign": {"agree": 4, "disagree": 0}, "on_each_pair's_order": {"agree": 5, "disagree": 0, "too_close_to_tell": 1}, "mean_difference": 0.0525, "mean_absolute_difference_as_percent_of_the_mean_size": 5.9, "mean_absolute_difference_in_changes_between_members_as_percent_of_their_mean_size": 30.1}, "PBEsol against r²SCAN": {"on_each_member's_sign": {"agree": 4, "disagree": 0}, "on_each_pair's_order": {"agree": 4, "disagree": 0, "too_close_to_tell": 2}, "mean_difference": -0.103, "mean_absolute_difference_as_percent_of_the_mean_size": 11.5, "mean_absolute_difference_in_changes_between_members_as_percent_of_their_mean_size": 25.2}}}, {"quantity": "shift from the substrate's own line, of a surface atom that the species has changed, in eV", "methods_and_checks": ["Plane-wave PAW DFT in VASP 6.6.1, as the difference of total energies with and without a core hole, corrected on a surface for the hole's periodic images. Each functional takes the same structure, which r²SCAN+rVV10 in our DFT code relaxed, mostly from a learned potential's proposal. Each element's binding energies are tied to one measured line, so the functionals' agreement on their size shows little, and it's their changes between members that test them. The runs have a frozen core, and on our test molecules r²SCAN's 2p shifts of Al, Si, P and S were on average 6 to 7% larger than all-electron PySCF's, by up to 0.6 eV, and some metals' were off by as large a share or more. A small shift whose initial- and final-state parts nearly cancel can be off by a larger one. A member with unlike atoms of an element gives the sort that its note names. Unless the quantity names an element, that atom can be of another element from one member to the next, as the one that binds comes first. Outside metals each face has its own zero, its vacuum level, so a change of binding energy between faces includes that of their potentials, and spectra wouldn't show it as it stands. Members can differ in their site and coverage, and their own records have the known errors."], "members": [{"member": "α-cristobalite SiO₂(101) with 4.9 F per nm²", "note": "2p3/2 of surface Si bonded to F and 3 O, and to N of the species; its sort is unchecked against measurements", "r²SCAN": -0.1, "HSE06": -0.09, "PBEsol": -0.13}, {"member": "fluorinated anatase TiO₂(101), with 5.2 terminal F and 5.2 bridging F per nm²", "note": "2p3/2 of surface Ti bonded to 2 F and 4 O, and to N of the species; its own record has a doubt; its sort is unchecked against measurements. Its energy was slow to settle, probably as electrons drifted into a level that the hole pulls down, so every functional's value may include some or all of that transfer.", "HSE06": 0.49, "PBEsol": 0.55}, {"member": "fluorinated wurtzite ZnO(10-10), with 11.9 F per nm²", "note": "2p3/2 of surface Zn bonded to O and 2 F, and to N of the species; its sort is unchecked against measurements", "r²SCAN": 0.42, "HSE06": 0.42, "PBEsol": 0.44}, {"member": "fluorinated monoclinic HfO₂(-111), with 18.3 F per nm²", "note": "4f7/2 of surface Hf bonded to 3 O and 4 F, and to N of the species; its sort is unchecked against measurements", "r²SCAN": 0.88, "HSE06": 0.91, "PBEsol": 0.84}]}]}